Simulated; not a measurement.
{"defect": "a vacancy of O", "passivant": "2 H", "place": "3.3 Å into the β-Ga₂O₃ from interface 1, β-Ga₂O₃(-201) under amorphous Al₂O₃", "stack": "amorphous Al₂O₃ on β-Ga₂O₃(-201)", "series": ["the passivants of one O vacancy (at O103, a vacancy of O) in a stack of amorphous Al₂O₃ on β-Ga₂O₃(-201), by the passivant", "2 H at the O vacancy of β-Ga₂O₃ in a stack of amorphous Al₂O₃ on β-Ga₂O₃(-201), by its depth at interface 1, β-Ga₂O₃(-201) under amorphous Al₂O₃"], "model": "The clean cell has 270 atoms and is 10.6 × 10.6 Å in the plane. It repeats 14 Å of β-Ga₂O₃ and 11 Å of amorphous Al₂O₃, with no vacuum. The periodic stack has 14 Å of β-Ga₂O₃(-201), at its own lattice, and 11 Å of amorphous Al₂O₃, with two abrupt interfaces and no hydrogen. The glass was melted and quenched between the crystal's faces, with springs to keep the crystal whole, on the learned potential NEP89, and then annealed on the learned potential PET-MAD, while a restraint kept the layers from polarising along the normal. This one was chosen from 8 that r²SCAN relaxed, by their energies, gaps, built-in fields and odd coordinations. r²SCAN aged it by keeping whichever of 350 local disturbances lowered it, and relaxed its atoms and its period. It keeps a mean in-plane tension of 4 GPa, the interfaces' own included. It is one model of many possible local structures. The Al₂O₃ has partly ordered, following the crystal, with its O in five planes, so it is no true glass, though its band edges are taken as the glass's.", "method": "Plane-wave PAW DFT in our DFT code, with waves that fade out about a cutoff of 510 eV and end at 561, the one k-point (¼, ¼, ¼) and 0.01 eV of Gaussian smearing. The meta-GGA r²SCAN and the screened hybrid HSE06 each relaxed all the atoms, at a fixed lattice. The learned potential PET-MAD, which knows no charge, relaxed 46 starts of the bare defect and 56 with the passivant, and proposed their forms. Rough neutral single points, and then the relaxed states' orbitals, suggested which charges could be stable with the Fermi level between about 0.0 and 4.4 eV on HSE06's scale below. No charge past ±4 was tried, nor past ±2 in a cell that differs from the clean one only by an O atom or an added H. r²SCAN relaxed the likeliest forms, and any that were built by rule, with the charge +2, +1, 0 or −1 when bare and +4, +3, +2, +1 or 0 with the passivant. In each charge that the bare defect or the passivated one held, it also relaxed any new form among the lowest two that another learned potential found from those forms and 32 or more distortions. For the bare and the passivated defect that search had two rounds, whose starts and forms are counted together, repeats included. The second had more and other distortions, and handed up to twice as many forms to r²SCAN. In the end, in the model of the images, one Gaussian and its dipole were replaced, unless that gave a lower energy, by three Gaussian charges of either sign, at the defect's centre and 4 Å above and below it, which add up to its own and are fitted to the far atoms' potential. The forms were then ranked again. HSE06 relaxed the lowest of them, and further starts. Each charge's lowest state was then solved again with a free spin and a search for lower electronic states. A charge counts only if it stays at the defect, and its periodic images are removed by this study's own solution of Komsa and Pasquarello's model for layered dielectrics. The single points are only of the charges that HSE06 holds. So small a cell can't show a shallow level. A layer's band edges are calculated apart, in the same functional on a k-mesh, and lined up by the potential at its inner atoms. They are the bulk material's, and lack a thin layer's confinement, though a monolayer's are those of the lone sheet. A crystal's have r²SCAN's shift from spin–orbit coupling, which nothing else has, and a glass's lie in the tails of its bands. No energy has vibrations or temperature.", "known_errors": "Against 10 measured activation energies of H₂'s reaction with dangling bonds and of the H's loss, with zero-point terms, HSE06 was 0.35 eV off on average (16% of their size). That missed our marks, but beat predicting no change between like cases. The others' mean misses were: HISS 0.36 eV (17%), r²SCAN 0.39 eV (18%). At the Si and Ge of a channel, its barriers counted from H₂ in the gas were on average 0.33 eV too low (21%), and its energies to free an H atom 0.48 eV too high (18%). Some of the measured barriers count from H₂ dissolved in the oxide, which could move that first error by 0.1 eV (6%) either way. Those are all in Si, SiGe, SiC or SiO₂, and no other material's, passivant's or step's energy was checked. r²SCAN's anharmonic X–H stretches were on average 2.6% from 12 measured ones, some of them on free surfaces. That failed our check, as it did no better between like cases than predicting no change. Against 10 measured levels of dangling bonds at Si and SiC under SiO₂, HSE06 was 0.58 eV off on average (28% of the gap). That failed our check, as it did no better between like cases than predicting no change. On Si its +1/0 levels were on average 0.31 eV too low (28%), and its 0/−1 levels 0.13 eV too high (12%). On SiC those of a C adatom over a second-layer C, which may not be the measured centre, were 2.01 eV too high (62%). Against 46 measured levels of main-group defects in bulk crystals, placed in the middle of such stacks' channels, HSE06 gave a value for 43, and was 0.13 eV off on average (7% of the gap). That missed our marks, but beat predicting no change between like cases. Against 24 measured levels of transition metals placed likewise, HSE06 was 0.18 eV off on average (13% of the gap). That passed our check. Against 9 measured levels in insulators, which are less surely assigned, HSE06 gave a value for 7, and was 0.54 eV off on average (8% of the insulator's calculated gap), mostly too low. That missed our marks, but beat predicting no change between like cases. Against 36 measured valence offsets at insulators, HSE06 was 0.73 eV off on average (36% of their size), mostly too low. That missed our marks, but beat predicting no change between like cases. HSE06's isotropic hyperfine couplings were a median of 22% from 9 measured ones. That missed our marks, but beat predicting no change between like cases. This stack's HSE06 barrier for holes from β-Ga₂O₃ into amorphous Al₂O₃, as a mean over its interfaces, is 0.77 eV (14% of the latter layer's calculated gap) under the median of 3 laboratories' measurements, which span 0.8 eV. A 4×4 k-mesh moved r²SCAN's formation energies of seven defects by up to 0.03 eV (about 1%) in a stack on Si that is 12 Å wide, and a Si vacancy's by 0.18 eV (about 5%) in one of 11 Å. The search for forms had one round unless the method says two, and it can miss a lower one, above all in a glass. After one round, a harder search put some charge over 0.1 eV lower in r²SCAN in 18 of 70 random defects, by 0.55 eV on average (19% of those formation energies) and up to 1.3. After two, a third round did so in 8 of 50 others, by 0.47 eV on average (23% of those formation energies) and up to 1.0. A state with fewer than two unpaired electrons had our DFT code's light search for lower electronic states, and its standard one lowered none of 180 such states. In 139 defects, VASP's r²SCAN levels on the same structures differed by 0.02 eV on average (0.8% of the first layer's HSE06 gap). In 73 cases drawn at random, a wider search from another seed found a passivated form over 0.1 eV lower in r²SCAN for 21, by up to 3.44 eV (74% of its binding energy). In 69 cases, VASP's r²SCAN binding energy on the same structures differed by 0.03 eV on average (0.5%).", "notes": ["In HSE06's charge +4 the passivant has left the vacancy's neighbours, and bonds only to O99 and O73. That charge's energies and levels are those of the open vacancy with the passivant beside it.", "In HSE06's charge +3 the passivant has left the vacancy's neighbours, and bonds only to O96 and O99. That charge's energies and levels are those of the open vacancy with the passivant beside it.", "The lone interstitial: In HSE06's charge +1 it brings the new bond O105–H271.", "In HSE06 the valence band of amorphous Al₂O₃ reaches into the gap of β-Ga₂O₃, to 0.69 eV, so a level or a Fermi level under that lies in that band.", "With the passivant: In HSE06 these atoms have left their sites in the clean stack, by up to 1.8 Å: in charge +2, Al153. The energies and levels of such a charge include that rearrangement.", "With the passivant: At a level outside the gap of β-Ga₂O₃, one of the two charges would in time give its carrier to those bands. It stays at the defect here, since this thin cell's gap is wider or its own atoms hold it."], "conventions": "Edges, levels and orbitals count from each functional's own valence edge of β-Ga₂O₃, where that layer comes nearest to the bare defect, though a lone interstitial inside that layer counts from the edge at its own place. A built-in field makes that edge vary with depth, which moves any energy that changes the charge. A binding energy is what it takes to remove the passivant, and a reaction energy is negative where passivation gives energy off. An energy at an edge or at mid-gap has the Fermi level there in β-Ga₂O₃, and each defect in its lowest held charge. Atoms keep their numbers in the clean stack, added ones follow those, and z runs across the layers. Each near atom is at its periodic image nearest the defect, so a bond may cross the cell's edge. An IAO charge is an atom's charge in our DFT code's intrinsic atomic orbitals.", "band_edges_eV": {"HSE06": {"β-Ga₂O₃": {"valence": 0.0, "conduction": 4.19}, "amorphous Al₂O₃": {"valence": 0.69, "conduction": 6.13}}, "HISS": {"β-Ga₂O₃": {"valence": 0.0, "conduction": 5.35}, "amorphous Al₂O₃": {"valence": 0.75, "conduction": 7.26}}, "TASK": {"β-Ga₂O₃": {"valence": 0.0, "conduction": 4.22}, "amorphous Al₂O₃": {"valence": 0.74, "conduction": 6.86}}, "r²SCAN": {"β-Ga₂O₃": {"valence": 0.0, "conduction": 3.02}, "amorphous Al₂O₃": {"valence": 0.68, "conduction": 5.05}}, "G₀W₀ from HSE06, in the bulk crystal, on HSE06's scale, with no like correction to the defect's levels": {"known_error": "G₀W₀'s edges aren't shown to be better than the hybrids'. It has no vertex terms or vibrations, its gap of Si is 1.41 eV, or 26% over the 1.12 measured at room temperature, and a start from r²SCAN made seven crystals' gaps 6 to 15% narrower.", "β-Ga₂O₃": {"valence": -1.09, "conduction": 4.38}}}, "binding_energy_eV": {"against 2 free H atoms": {"with both in charge +2": {"HSE06": 5.41, "HISS": 5.57, "r²SCAN": 5.54}, "with both in charge +1": {"HSE06": 3.59, "HISS": 3.65, "r²SCAN": 3.84}, "with both in charge 0": {"HSE06": 3.9, "HISS": 4.1, "r²SCAN": 4.07}, "at the valence edge": {"HSE06": 9.16, "HISS": 10.49, "r²SCAN": 7.43}, "at mid-gap": {"HSE06": 5.41, "HISS": 5.57, "r²SCAN": 5.54}, "at the conduction edge": {"HSE06": 3.9, "HISS": 4.1, "r²SCAN": 4.07}}, "against 2 separate atoms of interstitial H, as found at one place 4.3 Å into the β-Ga₂O₃": {"at the valence edge, where HSE06 gives that the charge +1": {"HSE06": -1.44, "r²SCAN": -1.47}, "at mid-gap, where HSE06 gives that the charge +1": {"HSE06": -1.0, "r²SCAN": -0.35}, "at the conduction edge, where HSE06 gives that the charge +1": {"HSE06": 1.68, "r²SCAN": 1.21}}}, "reaction_energy_at_mid-gap_eV": {"exchanging atoms with H₂ molecules": {"HSE06": -0.88, "HISS": -1.05, "r²SCAN": -0.87}}, "effect on the gap of β-Ga₂O₃": {"bare, it has a deep level in the gap; with the passivant, it has a deep level in the gap, but in charge +4 the passivant has left the vacancy": ["HSE06", "HISS", "TASK", "r²SCAN"]}, "lowest_held_charges_as_the_Fermi_level_rises_through_that_gap": {"bare": {"HSE06": ["+2", "0"], "HISS": ["+2", "0"], "TASK": ["+2", "0"], "r²SCAN": ["+2", "0"]}, "passivated": {"HSE06": ["+4", "+2", "0"], "HISS": ["+4", "+2", "0"], "TASK": ["+4", "+2", "0"], "r²SCAN": ["+4", "+2", "0"]}}, "charge_transition_levels_eV": {"bare": {"+2/+1, which are never the lowest together in HSE06": {"HSE06": 3.27, "HISS": 3.92, "TASK": 2.49, "r²SCAN": 2.29}, "+2/0": {"HSE06": 3.06, "HISS": 3.76, "TASK": 2.32, "r²SCAN": 2.13}, "+1/0, which are never the lowest together in HSE06": {"HSE06": 2.85, "HISS": 3.59, "TASK": 2.14, "r²SCAN": 1.97}}, "passivated": {"+4/+3, which are never the lowest together in HSE06": {"HSE06": 3.72, "HISS": 4.59, "TASK": 3.34, "r²SCAN": 2.73}, "+4/+2": {"HSE06": 1.87, "HISS": 2.46, "TASK": 0.91, "r²SCAN": 0.95}, "+3/+2, which are never the lowest together in HSE06": {"HSE06": 0.03, "HISS": 0.33, "TASK": -1.52, "r²SCAN": -0.83}, "+2/+1, which are never the lowest together in HSE06": {"HSE06": 5.1, "HISS": 5.85, "TASK": 4.61, "r²SCAN": 3.98}, "+2/0": {"HSE06": 3.82, "HISS": 4.49, "TASK": 3.28, "r²SCAN": 2.86}, "+1/0, which are never the lowest together in HSE06": {"HSE06": 2.54, "HISS": 3.13, "TASK": 1.94, "r²SCAN": 1.74}}}, "agreement_of_the_functionals": {"spread_of_the_binding_energy_at_mid-gap": "0.16 eV, or 3% of HSE06's binding energy", "all_give_the_reaction_with_the_elements_one_sign": true}, "bare_at_mid-gap_in_HSE06": [{"charge": "+2", "net_spin_moment_mu_B": 0, "atoms": [{"atom": "Ga41", "bonds_angstrom": {"O99": 1.799, "O63": 1.799, "O96": 1.801}, "bond_angles_degrees": [114.1, 114.6, 114.8], "iao_charge": 1.16, "iao_charge_in_the_clean_stack": 1.14}, {"atom": "Ga47", "bonds_angstrom": {"O145": 1.865, "O129": 1.885, "O112": 1.935, "O105": 1.955, "O121": 2.062}, "iao_charge": 1.14, "iao_charge_in_the_clean_stack": 1.12}, {"atom": "Ga46", "bonds_angstrom": {"O144": 1.867, "O125": 1.897, "O111": 1.942, "O106": 1.946, "O121": 2.023}, "iao_charge": 1.14, "iao_charge_in_the_clean_stack": 1.12}], "distances_across_the_defect_angstrom": {"Ga47–Ga46": 3.42, "Ga41–Ga47": 4.6, "Ga41–Ga46": 4.63}, "largest_move_of_a_host_atom_angstrom": {"within 5 Å": 1.13, "beyond": 0.2}, "included_correction_for_periodic_images_eV": 0.29}], "passivated_in_HSE06": [{"charge": "+4", "net_spin_moment_mu_B": 0, "atoms": [{"atom": "H271", "bonds_angstrom": {"O99": 1.0}, "iao_charge": 0.38}, {"atom": "H272", "bonds_angstrom": {"O73": 0.962}, "iao_charge": 0.39}, {"atom": "Ga41", "bonds_angstrom": {"O96": 1.819, "O63": 1.829, "O99": 1.916, "O115": 2.125, "O85": 2.237, "O84": 2.27}, "iao_charge": 1.14, "iao_charge_in_the_clean_stack": 1.14}, {"atom": "Ga47", "bonds_angstrom": {"O129": 1.875, "O145": 1.898, "O112": 1.921, "O105": 1.99, "O121": 2.032}, "iao_charge": 1.14, "iao_charge_in_the_clean_stack": 1.12}, {"atom": "Ga46", "bonds_angstrom": {"O144": 1.863, "O125": 1.89, "O111": 1.972, "O106": 1.975, "O121": 1.992}, "iao_charge": 1.13, "iao_charge_in_the_clean_stack": 1.12}, {"atom": "Ga49", "bonds_angstrom": {"O148": 1.87, "O101": 1.938, "O109": 1.947, "O130": 2.001, "O126": 2.065}, "iao_charge": 1.13, "iao_charge_in_the_clean_stack": 1.12}, {"atom": "O115", "bonds_angstrom": {"Ga40": 1.908, "Ga51": 2.051, "Ga41": 2.125, "Ga55": 2.152}, "bond_angles_degrees": [81.0, 86.2, 94.5, 94.8, 129.5, 134.6], "iao_charge": -0.74, "iao_charge_in_the_clean_stack": -0.74}], "distances_across_the_defect_angstrom": {"Ga47–Ga46": 3.4, "Ga41–Ga46": 4.8, "Ga41–Ga47": 4.81}, "new_bonds_angstrom": {"Ga41–O84": 2.27, "Ga41–O85": 2.24, "Ga41–O115": 2.12, "O73–H272": 0.96, "O99–H271": 1.0}, "broken_bonds_angstrom": {"Ga49–O115": 2.36}, "largest_move_of_a_host_atom_angstrom": {"within 5 Å": 1.3, "beyond": 0.22}, "included_correction_for_periodic_images_eV": 1.22}, {"charge": "+3", "net_spin_moment_mu_B": 1, "atoms": [{"atom": "H271", "bonds_angstrom": {"O96": 1.003}, "iao_charge": 0.38}, {"atom": "H272", "bonds_angstrom": {"O99": 1.003}, "iao_charge": 0.38}, {"atom": "Ga41", "bonds_angstrom": {"O63": 1.815, "O99": 1.906, "O96": 1.915, "O115": 2.05, "O84": 2.213, "O85": 2.234}, "iao_charge": 1.15, "iao_charge_in_the_clean_stack": 1.14}, {"atom": "Ga47", "bonds_angstrom": {"O112": 1.966, "O145": 1.968, "O129": 1.981, "O105": 2.001, "O121": 2.099}, "iao_charge": 0.93, "iao_charge_in_the_clean_stack": 1.12}, {"atom": "Ga46", "bonds_angstrom": {"O144": 1.946, "O111": 1.953, "O125": 1.967, "O106": 1.992, "O121": 2.008}, "iao_charge": 1.01, "iao_charge_in_the_clean_stack": 1.12}, {"atom": "Ga49", "bonds_angstrom": {"O148": 1.85, "O101": 1.916, "O109": 1.937, "O130": 2.006, "O126": 2.085}, "iao_charge": 1.13, "iao_charge_in_the_clean_stack": 1.12}, {"atom": "O115", "bonds_angstrom": {"Ga40": 1.926, "Ga41": 2.05, "Ga55": 2.077, "Ga51": 2.099}, "bond_angles_degrees": [81.9, 94.5, 95.1, 96.0, 131.3, 132.7], "iao_charge": -0.74, "iao_charge_in_the_clean_stack": -0.74}], "distances_across_the_defect_angstrom": {"Ga47–Ga46": 3.15, "Ga41–Ga47": 4.63, "Ga41–Ga46": 4.72}, "new_bonds_angstrom": {"Ga41–O84": 2.21, "Ga41–O85": 2.23, "Ga41–O115": 2.05, "O96–H271": 1.0, "O99–H272": 1.0}, "broken_bonds_angstrom": {"Ga49–O115": 2.5}, "largest_move_of_a_host_atom_angstrom": {"within 5 Å": 1.3, "beyond": 0.16}, "hirshfeld_spins": {"Ga47": 0.26, "Ga46": 0.17, "O121": 0.08, "O112": 0.04}, "hyperfine_couplings_MHz": [{"atom": "Ga47", "isotope": "Ga-69", "isotropic": 1709.4, "principal_values": [1670.2, 1671.4, 1786.6]}, {"atom": "Ga46", "isotope": "Ga-69", "isotropic": 774.8, "principal_values": [751.3, 752.4, 820.7]}, {"atom": "O121", "isotope": "O-17", "isotropic": -127.6, "principal_values": [-151.0, -116.6, -115.1]}, {"atom": "O145", "isotope": "O-17", "isotropic": -94.4, "principal_values": [-103.1, -90.1, -90.0]}], "localised_orbitals": [{"eV": 2.64, "spin": "up", "filling": 1.0, "share_on_the_near_atoms": 0.72, "largest_shares": {"Ga47": 0.24, "Ga46": 0.15, "O121": 0.08, "O112": 0.06}}, {"eV": 3.88, "spin": "down", "filling": 0.0, "share_on_the_near_atoms": 0.38, "largest_shares": {"Ga47": 0.08, "Ga46": 0.06, "O121": 0.03, "O112": 0.02}}, {"eV": 4.67, "spin": "down", "filling": 0.0, "share_on_the_near_atoms": 0.38, "largest_shares": {"Ga47": 0.11, "Ga46": 0.08, "O121": 0.04, "Ga40": 0.02}}, {"eV": 5.86, "spin": "up", "filling": 0.0, "share_on_the_near_atoms": 0.43, "largest_shares": {"Ga46": 0.13, "Ga47": 0.08, "O111": 0.03, "O106": 0.03}}], "included_correction_for_periodic_images_eV": 0.73}, {"charge": "+2", "net_spin_moment_mu_B": 0, "atoms": [{"atom": "H271", "bonds_angstrom": {"O121": 0.973}, "iao_charge": 0.41}, {"atom": "H272", "bonds_angstrom": {"Ga41": 1.62}, "iao_charge": -0.18}, {"atom": "Ga41", "bonds_angstrom": {"H272": 1.62, "O99": 1.833, "O96": 1.835, "O63": 1.849}, "bond_angles_degrees": [105.5, 105.6, 106.8, 108.3, 112.2, 118.5], "iao_charge": 0.98, "iao_charge_in_the_clean_stack": 1.14}, {"atom": "Ga47", "bonds_angstrom": {"O145": 1.886, "O105": 1.903, "O129": 1.914, "O112": 1.95, "O121": 2.023}, "iao_charge": 1.11, "iao_charge_in_the_clean_stack": 1.12}, {"atom": "Ga46", "bonds_angstrom": {"O144": 1.875, "O106": 1.908, "O125": 1.921, "O111": 1.945, "O121": 2.016}, "iao_charge": 1.12, "iao_charge_in_the_clean_stack": 1.12}, {"atom": "O121", "bonds_angstrom": {"H271": 0.973, "Ga46": 2.016, "Ga47": 2.023, "Ga53": 2.127}, "bond_angles_degrees": [99.0, 99.1, 108.9, 112.7, 115.4, 121.2], "iao_charge": -0.66, "iao_charge_in_the_clean_stack": -0.8}, {"atom": "Al153", "bonds_angstrom": {"O201": 1.877, "O211": 1.894, "O231": 1.944, "O255": 1.992, "O253": 1.994, "O262": 2.029}, "iao_charge": 1.26, "iao_charge_in_the_clean_stack": 1.34}, {"atom": "Al151", "bonds_angstrom": {"O229": 1.753, "O218": 1.778, "O208": 1.789, "O257": 1.793}, "bond_angles_degrees": [90.0, 96.9, 107.4, 114.0, 117.0, 123.4], "iao_charge": 1.36, "iao_charge_in_the_clean_stack": 1.33}], "distances_across_the_defect_angstrom": {"Ga47–Ga46": 3.41, "Ga41–Ga47": 3.52, "Ga41–Ga46": 3.58}, "new_bonds_angstrom": {"Ga41–H272": 1.62, "O121–H271": 0.97, "Al153–O211": 1.89, "Al153–O231": 1.94, "Al153–O262": 2.03, "Al162–O259": 1.95, "Al165–O232": 2.03}, "broken_bonds_angstrom": {"O121–Al153": 3.73, "Al151–O259": 2.49, "Al162–O231": 2.67, "Al196–O262": 2.74}, "largest_move_of_a_host_atom_angstrom": {"within 5 Å": 1.76, "beyond": 0.88}, "localised_orbitals": [{"eV": 5.66, "spin": "both", "filling": 0.0, "share_on_the_near_atoms": 0.4, "largest_shares": {"H272": 0.07, "Ga41": 0.07, "Ga47": 0.04, "Ga46": 0.03}}], "included_correction_for_periodic_images_eV": 0.4, "near_atoms_angstrom": {"H272": [-0.07, -0.18, -0.07], "Ga41": [1.0, -1.24, -0.67], "Ga46": [0.54, 1.72, 1.3], "Ga47": [-1.89, -0.67, 1.25], "O121": [-1.2, 1.04, 2.07], "O144": [1.47, 0.46, 2.32], "O96": [2.67, -0.76, -0.08], "O111": [-0.73, 2.68, 0.17], "O73": [0.56, 1.39, -2.47], "O106": [2.0, 2.12, 0.14], "O112": [-2.85, 0.62, 0.15], "O99": [0.5, -2.9, -0.07], "O145": [-0.71, -1.65, 2.35], "O79": [-1.61, -0.72, -2.48], "O63": [1.16, -1.4, -2.51], "Ga37": [-0.59, 2.6, -1.72], "O105": [-2.35, -2.16, 0.15], "Ga56": [0.98, -1.21, 2.91], "Ga45": [3.17, 0.91, -0.65], "H271": [-1.17, 0.94, 3.04], "Ga32": [-0.05, -0.15, -3.5], "Ga53": [-2.53, 2.42, 1.15], "O125": [0.85, 3.31, 2.32], "O129": [-3.48, -0.88, 2.3], "O253": [0.29, 1.8, 4.77], "O255": [-1.95, -0.17, 4.75], "Al153": [-1.4, 1.45, 5.77], "O201": [-2.71, 2.59, 5.05], "O211": [-0.26, 0.24, 6.69], "O231": [-1.0, 3.09, 6.73], "O262": [-2.61, 1.22, 7.39], "O229": [-2.82, 0.19, -11.39], "O257": [-2.68, -0.71, 11.51], "O208": [-0.91, 1.44, -12.41], "Al151": [-2.49, 0.83, 12.4], "O218": [-3.74, 2.04, 12.04]}}, {"charge": "+1", "net_spin_moment_mu_B": 1, "atoms": [{"atom": "H271", "bonds_angstrom": {"H272": 0.949, "Ga47": 1.835}, "bond_angles_degrees": [143.8], "iao_charge": -0.05}, {"atom": "H272", "bonds_angstrom": {"H271": 0.949, "Ga41": 1.7}, "bond_angles_degrees": [142.5], "iao_charge": -0.02}, {"atom": "Ga41", "bonds_angstrom": {"H272": 1.7, "O96": 1.808, "O99": 1.81, "O63": 1.817}, "bond_angles_degrees": [101.9, 103.8, 104.2, 112.5, 114.3, 117.9], "iao_charge": 0.98, "iao_charge_in_the_clean_stack": 1.14}, {"atom": "Ga47", "bonds_angstrom": {"H271": 1.835, "O145": 1.894, "O129": 1.919, "O105": 1.966, "O112": 1.981, "O121": 2.147}, "iao_charge": 1.02, "iao_charge_in_the_clean_stack": 1.12}, {"atom": "Ga46", "bonds_angstrom": {"O144": 1.874, "O125": 1.917, "O111": 1.944, "O106": 1.964, "O121": 2.026}, "iao_charge": 1.1, "iao_charge_in_the_clean_stack": 1.12}], "distances_across_the_defect_angstrom": {"Ga47–Ga46": 3.32, "Ga41–Ga47": 3.86, "Ga41–Ga46": 3.93}, "new_bonds_angstrom": {"Ga41–H272": 1.7, "Ga47–H271": 1.83, "H271–H272": 0.95}, "largest_move_of_a_host_atom_angstrom": {"within 5 Å": 0.34, "beyond": 0.09}, "hirshfeld_spins": {"Ga41": 0.21, "H271": 0.15, "H272": 0.13, "Ga47": 0.13}, "hyperfine_couplings_MHz": [{"atom": "Ga41", "isotope": "Ga-69", "isotropic": 1219.0, "principal_values": [1145.9, 1146.3, 1364.6]}, {"atom": "Ga47", "isotope": "Ga-69", "isotropic": 652.7, "principal_values": [617.1, 619.2, 721.8]}, {"atom": "H271", "isotope": "H-1", "isotropic": 378.4, "principal_values": [366.6, 372.0, 396.5]}, {"atom": "H272", "isotope": "H-1", "isotropic": 205.6, "principal_values": [184.4, 186.8, 245.6]}], "localised_orbitals": [{"eV": 2.13, "spin": "up", "filling": 1.0, "share_on_the_near_atoms": 0.93, "largest_shares": {"H271": 0.24, "H272": 0.22, "Ga41": 0.11, "Ga47": 0.06}}, {"eV": 4.14, "spin": "down", "filling": 0.0, "share_on_the_near_atoms": 0.9, "largest_shares": {"H271": 0.21, "H272": 0.21, "Ga41": 0.12, "Ga47": 0.07}}], "included_correction_for_periodic_images_eV": 0.07}, {"charge": "0", "net_spin_moment_mu_B": 0, "atoms": [{"atom": "H271", "bonds_angstrom": {"Ga47": 1.614, "Ga46": 1.876}, "bond_angles_degrees": [126.0], "iao_charge": -0.19}, {"atom": "H272", "bonds_angstrom": {"Ga41": 1.516}, "iao_charge": -0.14}, {"atom": "Ga41", "bonds_angstrom": {"H272": 1.516, "O99": 1.834, "O96": 1.845, "O63": 1.871}, "bond_angles_degrees": [95.0, 101.5, 107.6, 111.2, 111.4, 128.7], "iao_charge": 0.89, "iao_charge_in_the_clean_stack": 1.14}, {"atom": "Ga47", "bonds_angstrom": {"H271": 1.614, "O145": 1.923, "O105": 1.961, "O129": 1.975, "O112": 2.015, "O121": 2.295}, "iao_charge": 0.99, "iao_charge_in_the_clean_stack": 1.12}, {"atom": "Ga46", "bonds_angstrom": {"H271": 1.876, "O144": 1.892, "O111": 1.962, "O106": 2.001, "O125": 2.012, "O121": 2.031}, "iao_charge": 1.08, "iao_charge_in_the_clean_stack": 1.12}], "distances_across_the_defect_angstrom": {"Ga47–Ga46": 3.11, "Ga41–Ga47": 3.65, "Ga41–Ga46": 3.67}, "new_bonds_angstrom": {"Ga41–H272": 1.52, "Ga46–H271": 1.88, "Ga47–H271": 1.61}, "largest_move_of_a_host_atom_angstrom": {"within 5 Å": 0.24, "beyond": 0.12}, "localised_orbitals": [{"eV": 1.36, "spin": "both", "filling": 1.0, "share_on_the_near_atoms": 0.91, "largest_shares": {"H272": 0.25, "H271": 0.21, "O121": 0.07, "Ga41": 0.06}}, {"eV": 6.65, "spin": "both", "filling": 0.0, "share_on_the_near_atoms": 0.46, "largest_shares": {"Ga46": 0.08, "H271": 0.07, "Ga47": 0.05, "H272": 0.03}}], "included_correction_for_periodic_images_eV": 0.0}], "hydrogen's_vibrations_in_r²SCAN": {"charge": "+2", "stretches_with_only_that_bond's_atoms_moving_per_cm": [{"bond": "O121–H271", "length_angstrom": 0.978, "with_H": {"harmonic": 3537, "anharmonic_fundamental": 3327}, "with_D": {"harmonic": 2575, "anharmonic_fundamental": 2464}}, {"bond": "Ga41–H272", "length_angstrom": 1.615, "with_H": {"harmonic": 1676, "anharmonic_fundamental": 1627}, "with_D": {"harmonic": 1194, "anharmonic_fundamental": 1168}}], "harmonic_modes_of_its_H_with_all_other_atoms_held_per_cm": [708, 738, 815, 863, 1672, 3438], "their_zero_point_energy_eV": {"H": 0.51, "D": 0.361}}, "higher_forms_with_the_passivant": {"charge +4": {"HSE06": [{"eV_higher": 0.27, "net_spin_moment_mu_B": 0, "new_bonds_angstrom": {"Ga41–O84": 2.2, "Ga41–O85": 2.21, "Ga41–O115": 2.04, "O96–H271": 1.0, "O99–H272": 1.0, "Al153–O211": 1.85}, "broken_bonds_angstrom": {"Ga49–O115": 2.53, "O121–Al153": 2.93}}], "r²SCAN": [{"eV_higher": 0.25, "net_spin_moment_mu_B": 0, "new_bonds_angstrom": {"Ga41–O84": 2.19, "Ga41–O85": 2.2, "Ga41–O115": 2.05, "O96–H272": 1.01, "O99–H271": 1.01}, "broken_bonds_angstrom": {"Ga49–O115": 2.47}}, {"eV_higher": 0.34, "net_spin_moment_mu_B": 0, "new_bonds_angstrom": {"Ga41–O84": 2.19, "Ga41–O85": 2.2, "Ga41–O115": 2.05, "O96–H271": 1.01, "O99–H272": 1.01, "Al153–O211": 1.86}, "broken_bonds_angstrom": {"Ga49–O115": 2.49, "O121–Al153": 2.83}}, {"eV_higher": 0.46, "net_spin_moment_mu_B": 0, "new_bonds_angstrom": {"Ga41–O84": 2.2, "Ga41–O115": 2.09, "O96–H271": 1.01, "O145–H272": 1.07, "Al153–O211": 1.86}, "broken_bonds_angstrom": {"Ga49–O115": 2.44, "O121–Al153": 2.87}}]}, "charge +2": {"HSE06": [{"eV_higher": 0.09, "net_spin_moment_mu_B": 0, "new_bonds_angstrom": {"Ga41–H272": 1.6, "Al153–O211": 1.87, "Al153–O231": 1.92, "Al153–O262": 1.88, "Al162–O259": 1.87, "Al165–O232": 2.02, "O253–H271": 0.97}, "broken_bonds_angstrom": {"O121–Al153": 4.06, "Al153–O253": 2.42, "Al162–O211": 2.36, "Al162–O231": 2.82, "Al191–O263": 2.36, "Al196–O262": 2.95}}], "r²SCAN": [{"eV_higher": 0.11, "net_spin_moment_mu_B": 0, "new_bonds_angstrom": {"Ga41–H272": 1.6, "Al153–O211": 1.88, "Al153–O231": 1.92, "Al153–O262": 1.88, "Al162–O259": 1.89, "Al165–O232": 2.02, "O253–H271": 0.98}, "broken_bonds_angstrom": {"O121–Al153": 4.02, "Al151–O259": 2.32, "Al153–O253": 2.37, "Al162–O231": 2.8, "Al191–O263": 2.34, "Al196–O262": 2.94}}, {"eV_higher": 0.16, "net_spin_moment_mu_B": 0, "new_bonds_angstrom": {"Ga41–H272": 1.6, "Al153–O211": 1.86, "Al153–O231": 1.81, "Al153–O262": 1.96, "Al162–O259": 1.81, "Al165–O232": 2.01, "O255–H271": 0.99}, "broken_bonds_angstrom": {"O121–Al153": 4.13, "Al153–O255": 2.6, "Al162–O211": 2.64, "Al162–O231": 2.96, "Al164–O259": 2.3, "Al191–O263": 2.48, "Al196–O262": 3.02}}, {"eV_higher": 0.46, "net_spin_moment_mu_B": 0, "new_bonds_angstrom": {"O96–H271": 1.02, "O99–H272": 1.02}}, {"eV_higher": 0.57, "net_spin_moment_mu_B": 0, "new_bonds_angstrom": {"Ga41–H272": 1.65, "O144–H271": 1.08, "O253–H271": 1.38}}, {"eV_higher": 0.91, "net_spin_moment_mu_B": 0, "new_bonds_angstrom": {"H271–H272": 0.75}}, {"eV_higher": 1.12, "net_spin_moment_mu_B": 0, "new_bonds_angstrom": {"Ga41–Ga46": 2.61, "O96–H272": 1.04, "O253–H271": 1.04}, "broken_bonds_angstrom": {"Ga46–O125": 2.73}}, {"eV_higher": 1.2, "net_spin_moment_mu_B": 0, "new_bonds_angstrom": {"Ga41–Ga47": 2.84, "O96–H272": 1.0, "O121–H271": 0.98, "Al153–O211": 1.9, "Al153–O231": 1.94, "Al153–O262": 2.04, "Al162–O259": 1.95, "Al165–O232": 2.03}, "broken_bonds_angstrom": {"O121–Al153": 3.71, "Al151–O259": 2.49, "Al162–O231": 2.67, "Al196–O262": 2.76}}, {"eV_higher": 1.48, "net_spin_moment_mu_B": 0, "new_bonds_angstrom": {"Ga41–Ga47": 2.44, "Ga47–O79": 2.13, "O121–H271": 0.97, "O145–H272": 1.01, "Al153–O211": 1.95}, "broken_bonds_angstrom": {"Ga47–O121": 3.29, "Ga47–O129": 3.29, "Ga47–O145": 2.9}}, {"eV_higher": 1.77, "net_spin_moment_mu_B": 0, "new_bonds_angstrom": {"Ga41–Ga46": 2.67, "O96–H272": 0.98, "O253–H271": 1.01}, "broken_bonds_angstrom": {"Ga46–O125": 2.67}}, {"eV_higher": 1.83, "net_spin_moment_mu_B": 0, "new_bonds_angstrom": {"Ga41–Ga47": 2.56, "O144–H272": 1.07, "O145–H271": 1.02}, "broken_bonds_angstrom": {"Ga47–O121": 2.49, "Ga47–O129": 2.81}}, {"eV_higher": 3.08, "net_spin_moment_mu_B": 0, "new_bonds_angstrom": {"Ga41–O84": 2.24, "Ga41–O85": 2.25, "Ga41–O115": 2.06, "Ga46–Ga47": 2.6, "O96–H271": 1.04, "O99–H272": 1.01}, "broken_bonds_angstrom": {"Ga46–O125": 2.9, "Ga49–O115": 2.46}}]}}, "run_times": ["r²SCAN relaxation in our DFT code, 30 runs (269 to 271 atoms): 60 to 564 s each on 16 vCPUs (AMD EPYC, AMD EPYC 9755, AMD EPYC 9R45, Intel Xeon, Intel Xeon 6975P-C, Intel Xeon Platinum 8259CL).", "search of the defect's forms with the learned potential PET-MAD, 6 runs (269 to 271 atoms): 216 to 351 s each on 16 vCPUs (Intel Xeon).", "r²SCAN single point with a search for lower states in our DFT code, 3 runs (270 to 271 atoms): 108 to 288 s each on 16 vCPUs (AMD EPYC, Intel Xeon 6975P-C, Intel Xeon Platinum 8488C).", "r²SCAN rough single points on the proposed forms in our DFT code, 9 runs (269 to 271 atoms): 84 to 859 s each on 16 vCPUs (AMD EPYC, AMD EPYC 9755, Intel Xeon, Intel Xeon 6975P-C).", "r²SCAN relaxation in our DFT code, 36 runs (269 to 271 atoms): 11 to 24 s each on one H100.", "relaxations with a learned potential, and not DFT, 17 runs (269 to 271 atoms): 8 to 20 s each on one shared H100.", "r²SCAN single point with a search for lower states in our DFT code, 9 runs (269 to 271 atoms): 11 to 17 s each on one H100.", "HSE06 relaxation in our DFT code, 4 runs (270 to 271 atoms): 278 to 2,872 s each on 16 vCPUs (AMD EPYC, Intel Xeon, Intel Xeon 6975P-C).", "HSE06 single point with a search for lower states in our DFT code, 3 runs (270 to 271 atoms): 558 to 872 s each on 32 vCPUs (AMD EPYC, Intel Xeon).", "HSE06 relaxation in our DFT code, 11 runs (269 to 271 atoms): 14 to 26 s each on one H100.", "HSE06 single point with a search for lower states in our DFT code, 10 runs (269 to 271 atoms): 35 to 69 s each on one H100.", "HISS single point with a search for lower states in our DFT code, 8 runs (269 to 271 atoms): 49 to 83 s each on one H100.", "HISS single point with a search for lower states in our DFT code (270 atoms): 734 s on 32 vCPUs (AMD EPYC).", "TASK single point with a search for lower states in our DFT code, 8 runs (269 to 271 atoms): 12 to 16 s each on one H100.", "TASK single point with a search for lower states in our DFT code (270 atoms): 107 s on 16 vCPUs (AMD EPYC).", "r²SCAN displacements of hydrogen in our DFT code (271 atoms): 1,443 s on 16 vCPUs (AMD EPYC 9755)."]}